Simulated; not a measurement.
{"formula": "CuAgAuZn2", "space_group": "Cmcm", "property": "orbital make-up of the electronic states", "method": {"name": "r²SCAN, with Löwdin's projections of the states", "program": "our DFT code", "known_error": "In our tests on 61 crystals, our DFT code and VASP agreed within 0.05 eV on a centre and 1 point on a share nine times in ten, but another choice of orbitals often changes a share by 10 to 60% of itself, and typically moves a centre by 0.1 eV, or by 0.3 for an early metal's d and 0.7 for a metal's p."}, "notes": ["Our DFT code projects the states on free atoms' orbitals, made orthogonal by Löwdin's method, and our own script averages over energy, so counts and shares are approximate.", "A shell's centre is the mean energy of the middle 80% of its filled states, over all its element's atoms, and its marks are the means around their 10% and 90% points. Its count includes its share of the bonds, so a formally empty shell has one too.", "In our tests against measurement (in arXiv:1505.05245 and arXiv:2007.11150), r²SCAN put the d states of Zn and Cd 1.6 to 3.2 eV too high.", "Energies are from the Fermi level, and states are counted down to −12 eV, or −17 for Zn 3d. A shell may have gaps between its marks, so its centre is a mean and needn't be a level. Weight in a distant band can pull a mark far out, and the centre too.", "Densities of states are of both spins, and are converged to about 5%, except beside narrow peaks and in dips. Those at the Fermi level are averaged over about 0.1 eV, so beside a steep edge they take in its tail.", "These states are calculated without spin–orbit coupling, which would split Au 5d."], "caution": "Some of these results are doubtful; see the notes after them.", "values": {"filled_shells": {"Cu 3d": {"electrons_per_atom": 9.8, "centre_eV": -2.91, "lower_mark_eV": -4.4, "upper_mark_eV": -2.3}, "Ag 4d": {"electrons_per_atom": 9.9, "centre_eV": -5.31, "lower_mark_eV": -6.7, "upper_mark_eV": -3.9}, "Au 5d": {"electrons_per_atom": 9.8, "centre_eV": -5.29, "lower_mark_eV": -7.1, "upper_mark_eV": -3.4}, "Zn 3d": {"electrons_per_atom": 10.0, "centre_eV": -7.82, "lower_mark_eV": -8.3, "upper_mark_eV": -6.9}}, "states_at_the_fermi_level_per_eV_per_atom": 0.24, "mean_states_per_eV_per_atom_in_ranges_from_the_fermi_level": {"−1.5 to 0 eV": 0.28, "−0.3 to 0 eV": 0.27, "0 to 0.3 eV": 0.23, "0 to 1.5 eV": 0.23}, "shares_at_the_fermi_level_percent": {"Cu 3d": 7, "Au 5d": 5, "Ag 4d": 3, "Zn 3d": 1, "the rest": 85}, "states_at_the_fermi_level_per_eV_per_atom_of_its_element": {"Cu 3d": 0.087, "Ag 4d": 0.035, "Au 5d": 0.055, "Zn 3d": 0.005}}, "structure": {"cell": {"a": 3.955, "b": 19.742, "c": 3.782}, "sites": [["Cu", "4c", 0, 0.1534, 0.25], ["Ag", "4c", 0, 0.9481, 0.25], ["Au", "4c", 0, 0.3431, 0.25], ["Zn", "4c", 0, 0.555, 0.25], ["Zn", "4c", 0, 0.7524, 0.25]], "relaxed_in": "r²SCAN", "starting_structure": "a calculated one from the Alexandria database"}, "ground_state": {"method": "r²SCAN", "program": "our DFT code", "energy_above_hull_meV_per_atom": 36, "magnetic_order": "none"}, "notes_on_the_results": {"notes": ["Within 1.5 eV of the Fermi level the density of states, per eV and atom and averaged over about 0.1 eV, is highest (0.29) at −0.45 eV. Within 1.5 eV of the Fermi level it is lowest (0.19) at +1.45 eV.", "The rest of the states lies in shells that aren't named, such as most elements' outer s, or in no orbital, as between the atoms. At the Fermi level it is so large that the named shells are a poor description. Most metals' empty p shells aren't projected on, so their neighbours' counts and shares take in part of that weight."]}, "run_times": {"this_property": ["Our DFT code, r²SCAN single point with density of states (10 atoms, 9×9×9 k-mesh, 17×17×17 k-mesh for the density of states): 48 s on 16 vCPUs (AMD EPYC)."]}}